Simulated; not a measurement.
{"formula": "Sn(IO3)4", "space_group": "P-1", "property": "band gap", "method": {"name": "HSE06, without phonons or spin–orbit coupling, but for the values that name the coupling", "program": "dft"}, "notes": ["HSE06's band edges were sought on its k-mesh, at points where the ground state's bands lie at or near their edges, and where its own levels pointed to a narrower gap. So a place that symmetry doesn't fix is usually taken from those bands, and is only rough.", "The change that spin–orbit coupling makes to the gap is from HSE06 made self-consistent with it.", "Coordinates of k are in the reciprocal axes of the conventional cell."], "structure": {"cell": {"a": 5.054, "b": 6.196, "c": 8.338, "alpha": 88.43, "beta": 88.81, "gamma": 89.26}, "sites": [["Sn", "1a", 0, 0, 0], ["I", "2i", 0.0142, 0.2946, 0.6544], ["I", "2i", 0.4969, 0.2293, 0.2598], ["O", "2i", 0.1435, 0.2515, 0.8605], ["O", "2i", 0.1585, 0.563, 0.6209], ["O", "2i", 0.2143, 0.0563, 0.2], ["O", "2i", 0.2672, 0.1377, 0.5533], ["O", "2i", 0.3057, 0.7996, 0.9261], ["O", "2i", 0.3479, 0.4818, 0.2094]], "relaxed_in": "r²SCAN+rVV10", "starting_structure": "a measured one from the Crystallography Open Database"}, "values": {"band_gap_eV": 4.21, "gap_type": "indirect", "valence_top_at": "zone-boundary point k = (0, 0.5, 0.5)", "conduction_bottom_at": "near k = (0.3, 0.48, −0.03)", "least_direct_gap_eV": 4.39, "least_direct_gap_at": "near k = (0.34, 0.46, −0.08)", "band_gap_with_spin_orbit_eV": 4.16, "least_direct_gap_with_spin_orbit_eV": 4.35}, "measured": ["Measured: band gap 3.96 eV."], "ground_state": {"method": "r²SCAN+rVV10", "program": "dft", "energy_above_hull_meV_per_atom": 4, "band_gap_eV": 3.33, "band_gap_with_spin_orbit_eV": 3.29, "magnetic_order": "none"}, "notes_on_the_results": {"on_the_method": {"known_error": "In our tests on crystals other than halides to which it gave 4 to 6 eV, HSE06 missed 14 measured band gaps by 0.4 eV on average, nearly always too narrow, and 28 edges of absorption by as much, either way."}}, "run_times": {"this_property": ["HSE06 single point with band energies, 2 runs (17 atoms): 21 s (18 k-points, bands at 3 k-points) and 35 s (24 k-points, bands at 7 k-points) on 16 vCPUs (AMD EPYC).", "HSE06+SOC single point with band energies (17 atoms, 18 k-points, bands at 3 k-points): 2.4 min on 16 vCPUs (AMD EPYC).", "Together these used 53 vCPU-minutes."]}}